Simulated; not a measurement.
{"formula": "Cs2LiCr3F12", "space_group": "R-3m", "property": "effective masses", "method": {"name": "r²SCAN+U without spin–orbit coupling or phonons, as the bare bands' conductivity masses, averaged over each edge's carriers at 300 K", "program": "The DFT code and BoltzTraP2 26.3.1"}, "notes": ["A carrier's mass is the harmonic mean over directions.", "The distance to the next band is the least at one k-point, among the states within 0.1 eV of the edge.", "A density-of-states mass is that of one band with both spins which would hold as many carriers.", "The moments are held in their order, which a real crystal may have lost at 300 K. Another order, even of nearly the same energy, can halve or double a heavy mass.", "Values are capped at 50 mₑ. A heavier mass is only rough, and the interpolation's noise can make it far too light.", "These masses can depend strongly on the U, and with the same U two codes differed by a quarter in one of our tests. Real carriers in such a crystal may hop as small polarons, which are left out.", "Coordinates of k are in the reciprocal axes of the conventional cell.", "The remaining notes are on the crystal's structure and ground state.", "In our tests on five chlorides and bromides, the gap in r²SCAN with a U was up to 1.5 eV too narrow. We have tested no fluoride, whose gap may be several eV too narrow.", "r²SCAN+U can choose the wrong magnetic order, or give one to a crystal that really has none."], "caution": "Some of these results are doubtful; see the notes after them.", "values": {"electron_mass_mₑ": 3.9, "electron_masses_by_direction_mₑ": {"in the ab plane": 2.6, "along c": "over 50"}, "electron_density_of_states_mass_mₑ": 6.8, "effective_density_of_conduction_states_at_300_K_per_cm3": 4.4e+20, "conduction_bottom_at": "zone-boundary point k = (0, 0, 1.5)", "distance_to_the_next_conduction_band_of_its_spin_eV": 0.0, "distance_to_the_conduction_bottom_of_the_other_spin_eV": 0.98, "hole_mass_mₑ": 16, "hole_masses_by_direction_mₑ": {"in the ab plane": 12, "along c": 45}, "hole_density_of_states_mass_mₑ": 19, "effective_density_of_valence_states_at_300_K_per_cm3": 2.1e+21, "valence_top_at": "zone-boundary point k = (0, 0, 1.5)", "distance_to_the_next_valence_band_of_its_spin_eV": 0.0, "distance_to_the_valence_top_of_the_other_spin_eV": 1.89}, "structure": {"cell": {"a": 7.234, "c": 17.83}, "sites": [["Cs", "6c", 0, 0, 0.3691], ["Li", "3a", 0, 0, 0], ["Cr", "9d", 0.5, 0, 0.5], ["F", "18h", 0.129, 0.871, 0.1869], ["F", "18h", 0.1342, 0.8658, 0.9356]], "relaxed_in": "r²SCAN+U (U = 1 eV on Cr)", "starting_structure": "a calculated one from the Materials Project"}, "ground_state": {"method": "r²SCAN+U", "program": "dft", "energy_above_hull_meV_per_atom": 0, "magnetic_order": "ferromagnetic", "kind_of_order_is_decided_in_this_method": false}, "notes_on_the_results": {"notes": ["Electrons, whose edge lies at the zone-boundary point k = (0, 0, 1.5): 2.60 mₑ in the ab plane and 4200 along c, with a harmonic mean of 3.90. Their density-of-states mass, that of one band with both spins which would hold as many carriers as all their valleys do, is 6.78 mₑ. Two bands of one spin meet at the edge, to within 5 meV. The other spin's edge lies about 0.98 eV higher.", "Two bands of one spin meet at the valence top, to within 5 meV.", "The remaining notes are on the crystal's structure and ground state.", "The magnetic order is undecided, since the lowest states are too close to rank with confidence."], "on_the_method": {"known_error": "We have no test on magnets or on bands as narrow as its electrons' and holes', whose masses depend strongly on the functional and the U, and whose real carriers often hop as small polarons."}}, "run_times": {"this_property": ["r²SCAN+U single point with band energies, 6 runs (18 atoms, 196 k-points, spin-polarised): from 9 s (bands at 2 k-points) to 1.7 min (bands at 320 k-points) on 16 vCPUs (Intel Xeon), summing to 4.2 min.", "BoltzTraP2, band interpolation and Boltzmann transport (18 atoms, 9 bands, 352 irreducible k-points): 4 s on 4 vCPUs (AMD EPYC).", "Together these used 67 vCPU-minutes."]}}